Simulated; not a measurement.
{"formula": "YU2N2S3", "space_group": "I4/mmm", "property": "relaxed structure and formation energy", "method": {"name": "r²SCAN", "program": "dft", "known_error": "On compounds of Pa to Cm in our tests, with or without rVV10, it missed over 50 measured formation enthalpies by 0.07 to 0.08 eV per atom and 147 volumes by 2.2% on average. Its competing phases and elements may have used any of our builds. Put on one zero, their energies agreed within 0.13 meV per atom in nine of ten, but about one magnetic run in fifty ended in another state."}, "notes": ["A learned potential took the relaxation's first steps, and DFT finished it. No distortion of lower symmetry was looked for, except any that an order of spins or orbitals brings, so the crystal may be unstable against one.", "The values with spin–orbit coupling rest on a further run, with no atom moved and the spins started along c. All the others leave it out. With Pa to Cm we haven't tested the coupling's effect on the formation energy against measurement, and it can differ much between functionals and between programs.", "The hull is built from a list of measured and predicted phases of these elements, in the same method. Most of those were relaxed by a learned potential and then loosely by DFT, which in a few left the potential's cell as it was.", "In our tests the cohesive energies of 22 transition metals missed by 0.4 eV per atom on average, and a compound carries its elements' errors in proportion.", "In our tests the cohesive energies of Th to Cm missed by up to 1 eV per atom.", "The states at the Fermi level are averaged over about 0.1 eV.", "A label such as S1 counts that element's sites, in the structure's order.", "Our list of phases has no other structure of this formula, so none was compared.", "A partly filled 5f shell has several states in r²SCAN, and a calculation can end in one that is up to 0.1 eV per atom above the lowest, with another gap and another ranking of the magnetic orders. In our tests, r²SCAN's volumes for metals with moments on uranium ran from 4% too small to 7% too large. In our tests against measurement, r²SCAN bound U₂N₃ too strongly, by 0.12 to 0.15 eV per atom, though it had UN's formation energy right.", "The moments on uranium are the spins alone, without the orbital moment, which opposes the spin and is usually as large or larger. The real moments on uranium, and their order, may be quite different, and in many such metals they vanish.", "Uranium has no stable isotope, so this crystal is radioactive.", "DFT can miss strong correlation in the 5f bands of uranium, so the real states at the Fermi level may be quite different.", "r²SCAN can give a metal moments that are too large, or that the real one lacks, and can choose the wrong order."], "caution": "Some of these results are doubtful; see the notes after them.", "structure": {"cell": {"a": 3.803, "c": 21.196}, "sites": [["Y", "2a", 0, 0, 0], ["U", "4e", 0, 0, 0.3074], ["N", "4d", 0, 0.5, 0.25], ["S", "2b", 0, 0, 0.5], ["S", "4e", 0, 0, 0.1286]], "relaxed_in": "r²SCAN", "before_relaxation": {"source": "a calculated one, made by putting other elements into a structure from the Materials Project or the Crystallography Open Database and relaxing it with the learned potential PET-OMat", "space_group": "I4/mmm", "cell": {"a": 3.791, "c": 20.941}, "sites": [["Y", "2a", 0, 0, 0], ["U", "4e", 0, 0, 0.3079], ["N", "4d", 0, 0.5, 0.25], ["S", "2b", 0, 0, 0.5], ["S", "4e", 0, 0, 0.1297]]}}, "values": {"formation_energy_eV_per_atom": -1.999, "energy_above_hull_meV_per_atom": 0, "cohesive_energy_eV_per_atom": 6.18, "band_gap_eV": 0.0, "states_at_fermi_level_per_eV_per_atom": 0.37, "unenhanced_sommerfeld_coefficient_mJ_per_K2_per_mol_of_atoms": 0.88, "density_g_per_cm3": 7.47, "volume_Å3_per_atom": 19.16, "magnetic_order": "ferromagnetic", "kind_of_order_is_decided_in_this_method": false, "net_moment_μB_per_formula_unit": 2.9, "formation_energy_with_spin_orbit_eV_per_atom": -2.025, "band_gap_with_spin_orbit_eV": 0.0, "states_at_fermi_level_with_spin_orbit_per_eV_per_atom": null, "dimensions_of_bonding": 3, "is_polar": false, "nearest_neighbours_Å": {"U–N": 2.26, "Y–S": 2.69}, "neighbours": {"Y": "6 S (4 at 2.69 and 2 at 2.73 Å) [YS₆ octahedron]", "U": "4 N at 2.26 Å and 4 S at 3.01 Å [1 more S at 3.79 Å]", "N": "4 U at 2.26 Å", "S1": "4 Y at 2.69 Å", "S2": "1 Y at 2.73 Å and 4 U at 3.01 Å"}, "shortest_distances_of_other_pairs_Å": {"U–U": 3.63, "Y–Y": 3.8}, "lowest_mixture_of_other_formulas": [{"formula": "UNS", "space_group": "P4/nmm", "share_of_atoms": 0.375, "formation_energy_eV_per_atom": -1.722, "structure_is_by_analogy": true}, {"formula": "Y2S3", "space_group": "Ia-3", "share_of_atoms": 0.312, "formation_energy_eV_per_atom": -2.408, "structure_is_by_analogy": true}, {"formula": "U2N2S", "space_group": "P-3m1", "share_of_atoms": 0.312, "formation_energy_eV_per_atom": -1.892, "structure_is_from": "the Materials Project"}], "energy_above_that_mixture_meV_per_atom": -9}, "notes_on_the_results": {"notes": ["Through its 6 S, Y shares edges with 4 Y, and corners with 4 Y (Y–S–Y 180°) and 8 U. Through its 4 N and 4 S, U shares faces with 4 U, edges with 4 U, and corners with 4 Y and 4 U.", "The formation energy is relative to hcp Y (ferromagnetic in r²SCAN, unlike the real metal; the moments lower that metal by about 40 meV per Y atom), α-U, N₂ molecules and orthorhombic S₈.", "The Y₂S₃ in the mixture lies 9 meV per atom below a measured form, which is in space group P2_1/m (COD 4030479).", "The magnetic order is undecided, since an order that lay near or below parallel spins in rougher runs has no final run on this structure.", "A distortion to a lower symmetry shifts atoms by up to 0.02 Å, which is averaged out in the structure that is given.", "No value is given for the states at the Fermi level with spin–orbit coupling, since the states vary too steeply with energy there for an average to describe them."]}, "run_times": {"relaxation_and_ground_state": ["r²SCAN single point, 12 runs (spin-polarised): from 29 s (8 atoms, 100 k-points, light settings) to 2.2 min (16 atoms, 100 k-points, light settings) on 4 vCPUs (Intel Xeon), summing to 15 min.", "r²SCAN single point, 7 runs (spin-polarised): from 9 s (16 atoms, 100 k-points, light settings) to 19 min (32 atoms, 135 k-points) on 16 vCPUs, summing to 43 min.", "r²SCAN relaxation, 11 runs (spin-polarised): from 54 s (8 atoms, 256 k-points, 8 steps) to 31 min (32 atoms, 135 k-points, 7 steps) on 16 vCPUs, summing to 63 min.", "r²SCAN relaxation (32 atoms, 64 k-points, spin-polarised, 22 steps): 2.2 h on 32 vCPUs (Intel Xeon).", "r²SCAN single point, 3 runs (8 atoms, light settings): from 15 s to 26 s (both of those: 100 k-points, spin-polarised) on 4 vCPUs (Intel Xeon), summing to 57 s.", "r²SCAN single point, 7 runs (spin-polarised): from 9 s (8 atoms, 540 k-points) to 2.6 min (32 atoms, 135 k-points) on 16 vCPUs, summing to 4.8 min.", "r²SCAN relaxation, with its SCF unconverged (32 atoms, 64 k-points, spin-polarised, 2 steps): 8.0 min on 16 vCPUs (AMD EPYC).", "r²SCAN single point with band energies (32 atoms, 135 k-points, bands at 77 k-points, spin-polarised): 1.9 min on 16 vCPUs (Intel Xeon).", "r²SCAN single point with density of states (32 atoms, 48 k-points, 384-point k-mesh for the density of states, spin-polarised): 1.7 min on 16 vCPUs (Intel Xeon).", "r²SCAN+SOC single point with density of states (32 atoms, 48 k-points, 384-point k-mesh for the density of states): 3.9 min on 16 vCPUs (Intel Xeon).", "Together these used 106 vCPU-hours."]}}